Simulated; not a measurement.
{"material": "amorphous Al₈₆Hf₁₄ oxide", "family": "amorphous high-κ oxides", "design": {"base": "Al", "second": "Hf", "second_percent": 14, "third": null, "third_percent": 0, "fourth": null, "fourth_percent": 0, "nitrogen": 0}, "nominal_atomic_percent": {"Al": 33.46, "Hf": 5.45, "O": 61.09}, "method": "One cell of this glass, which learned potentials quenched from the melt and DFT then relaxed. One cell's values scatter about the glass's. Springs kept the hot anions from pairing. So fast a quench leaves more disorder than a real glass has, and the composition may really crystallise or unmix. VASP then calculated the cells in r²SCAN+rVV10 at one k-point, without spin. A cell counts as relaxed if no force is over 0.15 eV/Å. A learned potential proposes how the ions follow a strain or a field, and directions in which it slides are pinned. That can leave one cell's modulus a fifth too high. The moduli are Voigt's averages, an upper bound. Neighbours are counted within 1.32 times the cation's usual distance to its three nearest anions, and their means are over the cations. The mean bond length averages each kind of bond's median. The formation energy is from the elements' crystals and molecules, whose runs had their own cutoff and k-meshes, with no correction. The electrons' responses are plain r²SCAN's. The spectrum is of independent electrons on a finer mesh, with the empty bands raised by HSE06's shift. Tauc's line is fitted where α is 30,000 to 200,000 per cm, and no gap is given where it ends well below the cells' lowest transitions. The index is at 633 nm, from ε∞ in a finite field, with that spectrum's dispersion.", "check_against_measurements": {"summary": "Against measurements on dense films and bulk glasses of oxides and oxynitrides, this method's mean error, and its root-mean-square error in a change, were: density 1% low and 5% (45 cases); Young's modulus 18% low and 21% (29 cases); index 1% high and 3% (34 cases); dielectric constant κ 3% low and 37% (76 cases); Tauc gap 13% low and 23% (31 cases, and 1 with no value). Over amorphous materials of all sorts, they were 1% high and 2% for 50 bond lengths, and 1% high and 13% for 53 coordination numbers. No formation energy or thermal conductivity was compared.", "properties": {"density": {"bar": "met", "least_change_taken_as_resolved": "12%"}, "Young's modulus": {"bar": "missed, with an error in a change of 21% (23% among films), against a bar of 11% and 64% for predicting no change", "least_change_taken_as_resolved": "26%"}, "refractive index": {"bar": "missed, with an error in a change of 4.1% among films, against a bar of 3.5% and 19% for predicting no change", "least_change_taken_as_resolved": "7%"}, "dielectric constant κ": {"bar": "missed, with an error in a change of 37% (45% among films), against a bar of 15% and 90% for predicting no change", "least_change_taken_as_resolved": "57%"}, "Tauc gap": {"bar": "missed, with an error in a change of 23%, against a bar of 9% and 39% for predicting no change", "least_change_taken_as_resolved": "26%"}, "mean bond length": {"bar": "missed, with an error in a change of 2.7% among films, against a bar of 2% and 22% for predicting no change", "least_change_taken_as_resolved": "4%"}, "mean coordination number": {"bar": "missed, with an error in a change of 13% (15% among films), against a bar of 10% and 69% for predicting no change", "least_change_taken_as_resolved": "17%"}}}, "atoms_in_the_cell": {"Al": 34, "Hf": 6, "O": 63}, "density_g_per_cm3": 4.375, "youngs_modulus_gpa": 171.361, "mean_coordination": 4.925, "mean_bond_length_angstrom": 1.873, "formation_energy_ev_per_atom": -3.311, "bulk_modulus_gpa": 131.981, "shear_modulus_gpa": 66.75, "failures": [], "structure_from_the_learned_potential": {"cubic_cell_side_angstrom": 10.448, "positions_angstrom": {"Al": [[8.902, 4.016, 0.566], [0.913, 3.657, 4.907], [9.185, 5.996, 5.842], [5.534, 6.454, 9.732], [10.162, 6.124, 9.874], [6.534, 7.549, 4.675], [2.088, 2.591, 7.84], [4.732, 7.021, 1.974], [7.074, 5.797, 2.307], [3.568, 4.522, 6.052], [8.05, 7.597, 8.34], [9.402, 7.91, 3.457], [5.445, 10.436, 5.517], [1.611, 6.705, 4.762], [4.67, 3.931, 9.252], [5.454, 8.8, 7.627], [6.127, 3.021, 1.358], [0.19, 8.104, 7.254], [0.866, 1.351, 3.555], [2.926, 9.716, 3.861], [8.317, 0.088, 7.244], [8.088, 8.08, 0.936], [3.118, 9.829, 8.101], [5.902, 0.769, 9.754], [1.654, 3.613, 10.141], [3.707, 7.749, 6.11], [8.622, 2.888, 5.452], [5.745, 2.984, 4.466], [9.777, 1.452, 9.046], [1.11, 0.277, 6.422], [3.767, 9.362, 0.765], [5.959, 2.683, 7.256], [7.793, 4.655, 8.239], [8.194, 10.383, 4.394]], "Hf": [[3.463, 3.71, 2.624], [0.871, 9.517, 0.921], [2.543, 7.041, 9.469], [5.822, 0.09, 2.384], [1.275, 5.803, 1.931], [8.705, 0.594, 1.107]], "O": [[10.216, 2.299, 4.561], [7.143, 9.557, 0.833], [7.34, 3.594, 4.466], [9.002, 8.794, 7.478], [8.171, 1.093, 5.694], [4.136, 9.6, 6.398], [6.649, 9.383, 4.306], [1.523, 9.165, 7.09], [4.34, 4.088, 4.506], [1.391, 5.334, 9.987], [0.548, 7.168, 3.305], [9.921, 5.297, 1.19], [2.438, 0.964, 7.436], [2.901, 6.141, 6.018], [10.101, 0.824, 7.315], [7.975, 0.812, 8.855], [4.879, 10.062, 8.8], [1.54, 5.038, 3.957], [5.321, 2.407, 2.833], [4.674, 0.418, 0.733], [6.353, 7.703, 8.728], [3.622, 7.952, 7.958], [1.249, 7.474, 0.73], [0.674, 2.671, 8.953], [6.356, 4.892, 9.21], [8.734, 7.302, 9.944], [9.764, 4.364, 5.662], [4.671, 3.742, 0.768], [10.179, 0.029, 10.055], [7.644, 3.295, 7.142], [9.282, 2.37, 0.26], [4.844, 8.758, 2.264], [8.226, 6.977, 4.761], [9.519, 9.341, 4.433], [0.564, 7.142, 8.635], [9.48, 8.983, 1.678], [1.811, 3.725, 1.423], [2.154, 2.558, 3.667], [0.234, 6.949, 5.919], [2.443, 9.447, 9.857], [5.555, 1.783, 5.784], [4.449, 0.178, 3.982], [4.078, 7.646, 0.274], [3.042, 3.187, 9.17], [2.041, 3.541, 6.341], [8.272, 7.036, 2.336], [4.737, 3.981, 7.233], [7.788, 0.782, 2.923], [2.815, 8.088, 4.562], [6.657, 9.876, 6.847], [0.185, 0.74, 2.087], [5.487, 7.502, 6.079], [1.585, 0.174, 4.694], [5.842, 6.463, 3.408], [7.446, 4.196, 1.598], [9.107, 4.697, 9.388], [6.811, 1.559, 0.739], [2.501, 9.722, 2.105], [6.201, 6.558, 0.933], [3.383, 5.816, 2.206], [4.002, 5.648, 9.29], [5.563, 2.297, 8.911], [8.269, 6.129, 7.362]]}}, "structure_relaxed_by_dft": {"cubic_cell_side_angstrom": 10.438, "positions_angstrom": {"Al": [[8.889, 4.014, 0.568], [0.92, 3.642, 4.89], [9.176, 5.987, 5.836], [5.531, 6.451, 9.728], [10.169, 6.129, 9.886], [6.531, 7.545, 4.681], [2.086, 2.591, 7.83], [4.726, 7.022, 1.976], [7.073, 5.787, 2.32], [3.566, 4.517, 6.045], [8.047, 7.591, 8.338], [9.401, 7.909, 3.444], [5.436, 10.435, 5.514], [1.608, 6.702, 4.755], [4.669, 3.927, 9.245], [5.449, 8.785, 7.619], [6.121, 3.015, 1.354], [0.193, 8.091, 7.244], [0.858, 1.34, 3.551], [2.925, 9.705, 3.852], [8.306, 0.087, 7.236], [8.063, 8.057, 0.939], [3.114, 9.818, 8.092], [5.904, 0.764, 9.739], [1.656, 3.601, 10.136], [3.702, 7.74, 6.103], [8.615, 2.889, 5.443], [5.74, 2.993, 4.458], [9.76, 1.459, 9.036], [1.109, 0.275, 6.415], [3.757, 9.357, 0.761], [5.963, 2.684, 7.249], [7.796, 4.657, 8.236], [8.184, 10.378, 4.391]], "Hf": [[3.46, 3.704, 2.618], [0.86, 9.507, 0.915], [2.54, 7.027, 9.453], [5.813, 0.101, 2.379], [1.279, 5.796, 1.931], [8.691, 0.584, 1.1]], "O": [[10.196, 2.29, 4.553], [7.123, 9.537, 0.833], [7.336, 3.605, 4.45], [8.997, 8.787, 7.475], [8.161, 1.096, 5.692], [4.131, 9.589, 6.39], [6.639, 9.372, 4.299], [1.524, 9.153, 7.082], [4.332, 4.087, 4.498], [1.405, 5.324, 9.991], [0.557, 7.169, 3.297], [9.919, 5.276, 1.202], [2.436, 0.961, 7.431], [2.896, 6.134, 6.013], [10.09, 0.823, 7.312], [7.953, 0.797, 8.855], [4.871, 10.045, 8.798], [1.546, 5.033, 3.948], [5.318, 2.402, 2.831], [4.661, 0.429, 0.731], [6.349, 7.698, 8.726], [3.617, 7.943, 7.949], [1.212, 7.457, 0.712], [0.673, 2.668, 8.944], [6.357, 4.888, 9.209], [8.734, 7.298, 9.941], [9.763, 4.358, 5.647], [4.664, 3.737, 0.765], [10.173, 0.037, 10.04], [7.648, 3.297, 7.136], [9.251, 2.365, 0.247], [4.824, 8.757, 2.261], [8.219, 6.976, 4.762], [9.513, 9.338, 4.424], [0.565, 7.118, 8.616], [9.457, 8.976, 1.673], [1.812, 3.708, 1.428], [2.138, 2.558, 3.672], [0.233, 6.942, 5.908], [2.436, 9.432, 9.846], [5.559, 1.789, 5.774], [4.441, 0.185, 3.982], [4.074, 7.641, 0.27], [3.041, 3.183, 9.159], [2.044, 3.538, 6.332], [8.278, 7.019, 2.336], [4.742, 3.982, 7.222], [7.772, 0.781, 2.92], [2.814, 8.079, 4.554], [6.648, 9.865, 6.835], [0.175, 0.741, 2.08], [5.483, 7.492, 6.083], [1.588, 0.169, 4.691], [5.836, 6.47, 3.407], [7.43, 4.194, 1.596], [9.11, 4.702, 9.383], [6.798, 1.549, 0.743], [2.49, 9.713, 2.102], [6.205, 6.561, 0.939], [3.387, 5.811, 2.19], [4.003, 5.642, 9.283], [5.564, 2.296, 8.902], [8.265, 6.128, 7.356]]}}, "run_times": ["melt and quench on the learned potential PET-MAD-S 1.6, 6 runs (100 to 103 atoms): 2,833 to 3,914 s each on 4 vCPUs (Intel Xeon).", "r²SCAN+rVV10 relaxation in VASP, 6 runs (100 to 103 atoms): 230 to 356 s each on 16 vCPUs (AMD EPYC, Intel Xeon).", "r²SCAN response to a field in VASP, 4 runs (100 to 103 atoms): 511 to 815 s each on 16 vCPUs (AMD EPYC, Intel Xeon).", "r²SCAN+rVV10 force constants in VASP, 4 runs (100 to 103 atoms): 363 to 607 s each on 16 vCPUs (AMD EPYC, Intel Xeon).", "r²SCAN+rVV10 elastic constants in VASP, 6 runs (100 to 103 atoms): 562 to 1,075 s each on 16 vCPUs (AMD EPYC, Intel Xeon).", "HSE06 levels in VASP, 4 runs (100 to 103 atoms): 101 to 160 s each on 16 vCPUs (AMD EPYC, Intel Xeon).", "r²SCAN optical spectrum in VASP, 4 runs (100 to 103 atoms): 309 to 583 s each on 16 vCPUs (AMD EPYC, Intel Xeon)."]}